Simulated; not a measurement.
{"formula": "Sr3Si2As4", "space_group": "C2/c", "property": "infrared spectrum", "method": {"name": "r²SCAN+rVV10, from the harmonic vibrations at Γ and the Born charges, with the response to a field in r²SCAN", "program": "dft", "known_error": "In our tests of r²SCAN on 200 measured infrared and Raman lines of 41 crystals, half of the frequencies were within 1.6% and nine in ten within 7%, soft ones worst, but no intensity was compared with a measurement."}, "notes": ["By symmetry, the optical modes are 12Ag + 15Bg, seen in Raman spectra alone; and 11Au + 13Bu, seen in infrared spectra alone.", "Only a few kinds of bond are examined in naming a mode's motion, so it may also stretch others.", "The lines are at their harmonic, transverse frequencies. Stability away from Γ wasn't calculated. Intensities are areas, averaged over directions and for a mole of the formula as it's written. A relative one has the largest as 100, and is null where symmetry forbids the line. Brackets give the direction of the field that is absorbed. Only the main shares of the kinetic energy are given.", "The remaining notes are on the crystal's structure and ground state.", "The gap in r²SCAN+rVV10 is typically 20 to 30% too narrow, by our tests."], "structure": {"cell": {"a": 9.197, "b": 16.824, "c": 7.373, "beta": 122.49}, "sites": [["Sr", "4e", 0, 0.0582, 0.25], ["Sr", "4e", 0, 0.5655, 0.25], ["Sr", "4e", 0, 0.8136, 0.25], ["Si", "8f", 0.1514, 0.3209, 0.3441], ["As", "8f", 0.245, 0.4334, 0.2523], ["As", "8f", 0.2467, 0.1968, 0.2816]], "relaxed_in": "r²SCAN+rVV10", "starting_structure": "a measured one from the Crystallography Open Database"}, "values": {"infrared_active_lines": 24, "strongest_line_cm-1": 358, "its_intensity_km_per_mol": 711, "total_intensity_km_per_mol": 2690, "highest_polar_longitudinal_frequency_cm-1": 476, "lines": [{"frequency_cm-1": 57, "symmetry": "Bg", "relative_intensity": null, "raman_active": true, "kinetic_energy": "As 48%, Sr 48%"}, {"frequency_cm-1": 68, "symmetry": "Ag", "relative_intensity": null, "raman_active": true, "kinetic_energy": "Sr 59%, As 38%"}, {"frequency_cm-1": 68, "symmetry": "Bu (⊥ b)", "relative_intensity": 3, "raman_active": false, "kinetic_energy": "Sr 81%, As 18%"}, {"frequency_cm-1": 71, "symmetry": "Bg", "relative_intensity": null, "raman_active": true, "kinetic_energy": "Sr 69%, As 28%"}, {"frequency_cm-1": 87, "symmetry": "Bu (⊥ b)", "relative_intensity": 4, "raman_active": false, "kinetic_energy": "As 52%, Sr 41%"}, {"frequency_cm-1": 90, "symmetry": "Bg", "relative_intensity": null, "raman_active": true, "kinetic_energy": "Sr 71%, As 29%"}, {"frequency_cm-1": 90, "symmetry": "Au (∥ b)", "relative_intensity": 4, "raman_active": false, "kinetic_energy": "Sr 58%, As 37%"}, {"frequency_cm-1": 95, "symmetry": "Bu (⊥ b)", "relative_intensity": 12, "raman_active": false, "kinetic_energy": "Sr 58%, As 34%"}, {"frequency_cm-1": 95, "symmetry": "Bg", "relative_intensity": null, "raman_active": true, "kinetic_energy": "Sr 63%, As 35%"}, {"frequency_cm-1": 96, "symmetry": "Au (∥ b)", "relative_intensity": 3, "raman_active": false, "kinetic_energy": "Sr 51%, As 45%"}, {"frequency_cm-1": 97, "symmetry": "Ag", "relative_intensity": null, "raman_active": true, "kinetic_energy": "Sr 75%, As 25%"}, {"frequency_cm-1": 103, "symmetry": "Bu (⊥ b)", "relative_intensity": 7, "raman_active": false, "kinetic_energy": "Sr 70%, As 23%"}, {"frequency_cm-1": 107, "symmetry": "Bg", "relative_intensity": null, "raman_active": true, "kinetic_energy": "Sr 88%"}, {"frequency_cm-1": 111, "symmetry": "Ag", "relative_intensity": null, "raman_active": true, "kinetic_energy": "As 64%, Sr 26%"}, {"frequency_cm-1": 116, "symmetry": "Bg", "relative_intensity": null, "raman_active": true, "kinetic_energy": "As 51%, Sr 39%"}, {"frequency_cm-1": 118, "symmetry": "Bu (⊥ b)", "relative_intensity": 4, "raman_active": false, "kinetic_energy": "Sr 74%, As 20%"}, {"frequency_cm-1": 119, "symmetry": "Au (∥ b)", "relative_intensity": 0, "raman_active": false, "kinetic_energy": "As 85%"}, {"frequency_cm-1": 124, "symmetry": "Ag", "relative_intensity": null, "raman_active": true, "kinetic_energy": "Sr 48%, As 47%"}, {"frequency_cm-1": 125, "symmetry": "Bu (⊥ b)", "relative_intensity": 7, "raman_active": false, "kinetic_energy": "As 50%, Sr 43%"}, {"frequency_cm-1": 127, "symmetry": "Bg", "relative_intensity": null, "raman_active": true, "kinetic_energy": "Sr 65%, As 24%"}, {"frequency_cm-1": 133, "symmetry": "Au (∥ b)", "relative_intensity": 26, "raman_active": false, "kinetic_energy": "Sr 81%, As 18%"}, {"frequency_cm-1": 135, "symmetry": "Bg", "relative_intensity": null, "raman_active": true, "kinetic_energy": "As 77%, Sr 21%"}, {"frequency_cm-1": 140, "symmetry": "Au (∥ b)", "relative_intensity": 0, "raman_active": false, "kinetic_energy": "As 94%"}, {"frequency_cm-1": 142, "symmetry": "Ag", "relative_intensity": null, "raman_active": true, "kinetic_energy": "As 70%, Sr 28%"}, {"frequency_cm-1": 143, "symmetry": "Bu (⊥ b)", "relative_intensity": 2, "raman_active": false, "kinetic_energy": "As 67%, Sr 32%"}, {"frequency_cm-1": 148, "symmetry": "Ag", "relative_intensity": null, "raman_active": true, "kinetic_energy": "As 72%, Sr 22%"}, {"frequency_cm-1": 149, "symmetry": "Au (∥ b)", "relative_intensity": 6, "raman_active": false, "kinetic_energy": "As 75%, Sr 23%"}, {"frequency_cm-1": 152, "symmetry": "Bu (⊥ b)", "relative_intensity": 26, "raman_active": false, "kinetic_energy": "Sr 58%, As 38%"}, {"frequency_cm-1": 156, "symmetry": "Bg", "relative_intensity": null, "raman_active": true, "kinetic_energy": "As 54%, Sr 39%"}, {"frequency_cm-1": 158, "symmetry": "Au (∥ b)", "relative_intensity": 11, "raman_active": false, "kinetic_energy": "As 64%, Sr 36%"}, {"frequency_cm-1": 161, "symmetry": "Ag", "relative_intensity": null, "raman_active": true, "kinetic_energy": "As 78%, Sr 17%"}, {"frequency_cm-1": 162, "symmetry": "Ag", "relative_intensity": null, "raman_active": true, "kinetic_energy": "As 74%, Sr 23%"}, {"frequency_cm-1": 163, "symmetry": "Bu (⊥ b)", "relative_intensity": 27, "raman_active": false, "kinetic_energy": "As 58%, Sr 41%"}, {"frequency_cm-1": 167, "symmetry": "Bg", "relative_intensity": null, "raman_active": true, "kinetic_energy": "As 59%, Sr 35%"}, {"frequency_cm-1": 170, "symmetry": "Bg", "relative_intensity": null, "raman_active": true, "kinetic_energy": "As 56%, Sr 43%"}, {"frequency_cm-1": 178, "symmetry": "Bg", "relative_intensity": null, "raman_active": true, "kinetic_energy": "As 66%, Sr 17%, Si 16%"}, {"frequency_cm-1": 180, "symmetry": "Bu (⊥ b)", "relative_intensity": 23, "raman_active": false, "kinetic_energy": "As 74%, Sr 16%"}, {"frequency_cm-1": 194, "symmetry": "Au (∥ b)", "relative_intensity": 0, "raman_active": false, "kinetic_energy": "As 96%"}, {"frequency_cm-1": 203, "symmetry": "Ag", "relative_intensity": null, "raman_active": true, "kinetic_energy": "As 98%"}, {"frequency_cm-1": 241, "symmetry": "Bu (⊥ b)", "relative_intensity": 35, "raman_active": false, "kinetic_energy": "Si 65%, As 34%"}, {"frequency_cm-1": 258, "symmetry": "Bg", "relative_intensity": null, "raman_active": true, "kinetic_energy": "Si 66%, As 33%"}, {"frequency_cm-1": 298, "symmetry": "Ag", "relative_intensity": null, "raman_active": true, "kinetic_energy": "Si 84%, As 16%", "motion": "stretches Si–As"}, {"frequency_cm-1": 301, "symmetry": "Bg", "relative_intensity": null, "raman_active": true, "kinetic_energy": "Si 83%, As 17%", "motion": "stretches Si–As"}, {"frequency_cm-1": 355, "symmetry": "Bu (⊥ b)", "relative_intensity": 39, "raman_active": false, "kinetic_energy": "Si 80%, As 19%", "motion": "stretches Si–As"}, {"frequency_cm-1": 358, "symmetry": "Au (∥ b)", "relative_intensity": 100, "raman_active": false, "kinetic_energy": "Si 83%, As 17%", "motion": "stretches Si–As"}, {"frequency_cm-1": 365, "symmetry": "Au (∥ b)", "relative_intensity": 17, "raman_active": false, "kinetic_energy": "Si 83%, As 17%", "motion": "stretches Si–As"}, {"frequency_cm-1": 366, "symmetry": "Bu (⊥ b)", "relative_intensity": 18, "raman_active": false, "kinetic_energy": "Si 82%, As 17%", "motion": "stretches Si–As"}, {"frequency_cm-1": 392, "symmetry": "Bg", "relative_intensity": null, "raman_active": true, "kinetic_energy": "Si 86%", "motion": "stretches Si–As"}, {"frequency_cm-1": 395, "symmetry": "Ag", "relative_intensity": null, "raman_active": true, "kinetic_energy": "Si 84%, As 16%", "motion": "stretches Si–As"}, {"frequency_cm-1": 475, "symmetry": "Ag", "relative_intensity": null, "raman_active": true, "kinetic_energy": "Si 98%", "motion": "stretches Si–Si"}, {"frequency_cm-1": 475, "symmetry": "Au (∥ b)", "relative_intensity": 1, "raman_active": false, "kinetic_energy": "Si 98%", "motion": "stretches Si–Si"}]}, "ground_state": {"method": "r²SCAN+rVV10", "program": "dft", "energy_above_hull_meV_per_atom": 0, "magnetic_order": "none"}, "notes_on_the_results": {"notes": ["The Born charges, as means over directions and each element's atoms, are 2.44 for Sr, 1.77 for Si and −2.71 for As. A line's dipole needn't follow from the mean Born charges, since their principal values run from 1.50 to 3.25 for Sr, from 0.93 to 3.14 for Si and from −3.94 to −1.95 for As."]}, "run_times": {"this_property": ["r²SCAN+rVV10 finite-difference Γ-point phonons with their ground state (18 atoms, 48 k-points): 3.7 min on 16 vCPUs (AMD EPYC).", "r²SCAN DFPT permittivity and Born charges with their ground state (18 atoms, 48 k-points, further k-points of its own for the field's response): 6 s on one H100 GPU.", "Together these used 59 vCPU-minutes and 6 s of an H100."]}}